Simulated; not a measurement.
{"formula": "Rb3Y2ZrS6", "space_group": "C2/m", "property": "relaxed structure and formation energy", "method": {"name": "r²SCAN+rVV10", "program": "dft"}, "notes": ["A learned potential took the relaxation's first steps, and DFT finished it. No distortion of lower symmetry was looked for, except any that an order of spins or orbitals brings, so the crystal may be unstable against one.", "The hull is built from a list of measured and predicted phases of these elements, in the same method. Most of those were relaxed by a learned potential and then loosely by DFT, which in a few left the potential's cell as it was.", "In our tests the cohesive energies of 22 transition metals missed by 0.4 eV per atom on average, and a compound carries its elements' errors in proportion.", "The states at the Fermi level are averaged over about 0.1 eV.", "A label such as Rb1 counts that element's sites, in the structure's order.", "The formation energy is relative to bcc Rb, hcp Y (ferromagnetic in r²SCAN+rVV10, unlike the real metal; the moments lower that metal by about 40 meV per Y atom), ω-Zr (lower in r²SCAN+rVV10 than its usual form) and orthorhombic S₈.", "Our list of phases has no other structure of this formula, so none was compared."], "structure": {"cell": {"a": 6.83, "b": 11.835, "c": 7.961, "beta": 106.66}, "sites": [["Rb", "2a", 0, 0, 0], ["Rb", "4g", 0, 0.33, 0], ["Y", "4h", 0, 0.1662, 0.5], ["Zr", "2d", 0, 0.5, 0.5], ["S", "4i", 0.2448, 0, 0.6948], ["S", "8j", 0.2242, 0.34, 0.6931]], "relaxed_in": "r²SCAN+rVV10", "before_relaxation": {"source": "a calculated one from the Alexandria database", "space_group": "C2/m", "cell": {"a": 6.9, "b": 11.95, "c": 8.042, "beta": 106.63}, "sites": [["Rb", "2a", 0, 0, 0], ["Rb", "4g", 0, 0.3308, 0], ["Y", "4h", 0, 0.1665, 0.5], ["Zr", "2d", 0, 0.5, 0.5], ["S", "4i", 0.2444, 0, 0.6928], ["S", "8j", 0.224, 0.34, 0.6919]]}}, "values": {"formation_energy_eV_per_atom": -2.008, "energy_above_hull_meV_per_atom": 39, "cohesive_energy_eV_per_atom": 4.98, "band_gap_eV": 0.0, "states_at_fermi_level_per_eV_per_atom": 0.39, "unenhanced_sommerfeld_coefficient_mJ_per_K2_per_mol_of_atoms": 0.91, "density_g_per_cm3": 3.87, "volume_Å3_per_atom": 25.69, "magnetic_order": "none", "dimensions_of_bonding": 3, "is_polar": false, "nearest_neighbours_Å": {"Zr–S": 2.64, "Y–S": 2.75, "Rb–S": 3.24}, "neighbours": {"Rb1": "6 S (4 at 3.24 and 2 at 3.32 Å)", "Rb2": "6 S (2 at 3.24, 2 at 3.25 and 2 at 3.31 Å)", "Y": "6 S at 2.75 Å [YS₆ octahedron, angles 83 to 94°]", "Zr": "6 S at 2.64 Å [ZrS₆ octahedron]", "S1": "1 Zr at 2.64 Å, 2 Y at 2.75 Å and 3 Rb (2 at 3.25 and 1 at 3.32 Å)", "S2": "1 Zr at 2.64 Å, 2 Y at 2.75 Å and 3 Rb (2 at 3.24 and 1 at 3.31 Å)"}, "shortest_distances_of_other_pairs_Å": {"Rb–Rb": 3.91, "Y–Y": 3.93, "Y–Zr": 3.94}, "lowest_mixture_of_other_formulas": [{"formula": "RbYS2", "space_group": "R-3m", "share_of_atoms": 0.667, "formation_energy_eV_per_atom": -2.182, "structure_is_from": "the Materials Project"}, {"formula": "Rb2ZrS3", "space_group": "C2/c", "share_of_atoms": 0.25, "formation_energy_eV_per_atom": -1.735, "structure_is_from": "Alexandria"}, {"formula": "ZrS", "space_group": "P-6m2", "share_of_atoms": 0.083, "formation_energy_eV_per_atom": -1.906, "structure_is_by_analogy": true}], "energy_above_that_mixture_meV_per_atom": 39}, "notes_on_the_results": {"notes": ["Through its 6 S, Y shares edges with 3 Y and 3 Zr. Through its 6 S, Zr shares edges with 6 Y. That count leaves out Rb.", "No lower state came from starting with parallel spins.", "Its Fermi level lies about 0.4 eV above a gap of about 2.2 eV, with 1 electron between them for every 12 atoms."], "on_the_method": {"known_error": "On compounds with a large volume per atom in our tests, it missed measured formation enthalpies by 0.06 eV per atom and volumes by 1.7% on average. Its competing phases and elements may have used any of our builds. Put on one zero, their energies agreed within 0.13 meV per atom in nine of ten, but about one magnetic run in fifty ended in another state."}}, "run_times": {"relaxation_and_ground_state": ["The learned potential PET-MAD, first guess at the structure, which DFT may not use (12 atoms): 9 s on 4 vCPUs (AMD EPYC).", "r²SCAN+rVV10 single point, 2 runs (12 atoms): 13 s (100 k-points, light settings) and 20 s (30 k-points, spin-polarised) on 4 vCPUs (Intel Xeon).", "r²SCAN+rVV10 single point, 3 runs (12 atoms): from 13 s to 18 s (both of those: 100 k-points, spin-polarised, light settings) on 16 vCPUs (Intel Xeon), summing to 45 s.", "r²SCAN+rVV10 relaxation (12 atoms, 160 k-points, 5 steps): 17 s on 16 vCPUs (Intel Xeon).", "r²SCAN+rVV10 single point with band energies (12 atoms, 180 k-points, bands at 230 k-points): 21 s on 16 vCPUs (Intel Xeon).", "Together these used 25 vCPU-minutes."]}}